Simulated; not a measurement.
{"material": "amorphous SiO₂/largely crystalline HfO₂ with an oxide layer of Th, at 10.9×10¹⁴ cations/cm²", "family": "thinner and thicker dipole layers between amorphous silica and largely crystalline hafnia", "design": {"dopant": "Th", "codopant": null, "share": 50, "cations": 12}, "added_cations_1e14_per_cm2": {"Th": 10.88}, "method": "Learned potentials made this structure. NEP89 quenched the two films, and PET-MAD relaxed them, and then, with every mass set to 25 u, melted the middle of the stack at 5000 K, held it at 3200 K for 4.5 ps, cooled it to 1400 K in 9 ps and then to 100 K, and relaxed it. r²SCAN at 500 eV (PAW, Γ point, dipole correction) then relaxed it for up to 12 steps, towards 0.12 eV/Å. Atoms tagged 0 stayed where the potentials put them, and those tagged 2 moved as one body. The undoped stacks' and crystalline oxides' values were calculated beforehand in the DFT code, with the same PAW files. A threshold shift is the vacuum step of a blank, which is the same stack with a layer of HfO₂, less this stack's. The blank's layer has as many cations as this one. What HSE06 adds to the blank is taken from a blank with eight. No cell was tested for whether bonds still join the silica to the hafnia.", "check_against_measurements": "At this dose the method failed its check. With La, Al and Y, mean shifts from the blank were 0.37 V off, where predicting no shift gives 0.29, though the three came out in the measured order. From the stack with no layer, which wasn't the check's zero, they were 0.20 V off. The measured values were interpolated or scaled from other doses, and the other elements and quantities are unchecked at this one. No measured shift was compared for Th.", "limits": "There is no silicon channel, gate metal or fixed charge, and the layer was put at the interface by hand. The potentials have no explicit long-range electrostatics. PET-MAD's energies favour large dipoles more than r²SCAN's do, so it probably exaggerates differences between layers. The slab's free faces can set its gap. The melt's height is fixed by an assumed volume for each oxide, which the added thickness mostly repeats.", "note": "This is one small glass. Its step scatters from glass to glass by 0.6 to 1.2 V, depending on the layer, so only the mean of many is a prediction. A state's shares are as the DFT code divides it among the atoms, and another division would give other shares.", "zero_of_the_shifts": "The blank only adds HfO₂ to HfO₂, which should shift nothing, yet its vacuum step lies 0.41 ± 0.05 V from that of the stack with no layer, for an unknown cause. So the zero of these shifts is unsure by about that much, and those from the blank were mostly more negative than the measured ones.", "threshold_shift_of_all_cells_V": {"mean": -0.515, "standard_error": 0.069, "cells": 127, "mean_from_the_stack_with_no_layer": -0.105}, "r2SCAN": {"vacuum_step_hafnia_less_silica_eV": -1.077, "slab_gap_eV": 3.939, "highest_filled_state_shares": {"O": 0.95, "Si": 0.0, "Hf": 0.05, "Th": 0.0}, "lowest_empty_state_shares": {"O": 0.45, "Si": 0.0, "Hf": 0.33, "Th": 0.22}, "threshold_shift_V": -1.174, "largest_force_left_eV_per_angstrom": 0.09, "dopants": {"Th": {"effective_coordination_number": 6.29, "oxygen_bond_angstrom": 2.374, "share_of_its_oxygens_on_Si": 0.33, "share_of_its_oxygens_on_Hf": 0.6}}, "Si_O_Si_bridges": 41, "oxygens_on_one_Si": 14, "O_O_bonds": 0}, "structure_from_the_learned_potentials": {"cell_angstrom": [10.5, 10.5, 31.0], "elements": "O O O O O Si Si Si Si O Si Si O O O O O O O O Si Si O O Si Si O O O O Si O O Si Si O O Si O O Si Si Si Si O Si O O O O O O Si Si O O O Si O O O O O Si O O O O O Si O O Hf O Hf Hf Hf Hf O O O O O O O O O O O Hf O O O O O O O O O O O O O O Hf Hf Hf O O O O O Hf Hf Hf O O O O O Hf Hf Hf Hf Hf Hf O Hf O Hf Hf O O O O O Hf Hf O O Hf O O O Th Th Th O O Th O O O O O O Th O Th Th Th O O O O O O O O O O Th O Th O Th Th O O O", "tags": "011010011110010011100101011000111100001111111011100001110000000000111001221111211121211221222121121212211212212121211212122122221122111121222112111111111111111111111111111111111111", "positions_angstrom": [[1.5, 6.109, 8.529], [1.359, 10.248, 10.966], [4.084, 5.964, 12.503], [9.453, 1.032, 5.202], [7.154, 5.626, 10.48], [4.208, 8.184, 6.208], [9.647, 2.476, 5.997], [4.863, 5.11, 13.639], [7.239, 6.135, 12.035], [2.657, 9.891, 15.615], [7.973, 4.608, 9.455], [3.072, 6.487, 8.396], [7.533, 4.379, 7.899], [1.478, 3.282, 13.806], [8.498, 3.562, 5.584], [2.8, 2.696, 7.522], [2.503, 1.875, 9.85], [0.086, 1.898, 11.83], [1.672, 6.511, 11.974], [9.347, 2.106, 7.56], [7.524, 4.675, 6.312], [0.3, 2.288, 13.43], [7.769, 8.031, 7.641], [6.392, 0.793, 10.415], [6.704, 9.218, 7.671], [10.451, 6.522, 8.834], [6.73, 2.171, 12.59], [3.265, 4.152, 5.437], [8.193, 6.123, 5.928], [9.105, 8.671, 5.401], [3.337, 2.658, 11.027], [4.926, 2.9, 10.771], [9.539, 0.624, 9.659], [6.543, 8.601, 13.474], [9.963, 10.041, 5.714], [0.976, 9.902, 5.194], [5.645, 8.907, 6.486], [2.952, 1.328, 8.386], [4.049, 9.902, 10.771], [2.701, 4.126, 11.221], [2.936, 5.756, 11.342], [2.818, 10.345, 11.718], [10.386, 0.482, 11.032], [6.457, 2.315, 11.01], [9.498, 5.211, 9.249], [2.338, 2.895, 5.965], [9.5, 10.013, 11.988], [3.523, 6.433, 9.978], [7.12, 1.453, 19.798], [3.351, 7.867, 7.561], [0.69, 3.065, 5.833], [9.98, 10.101, 7.336], [4.397, 5.188, 6.076], [5.215, 10.39, 9.77], [5.906, 9.115, 9.081], [9.904, 1.063, 21.379], [5.934, 4.643, 5.872], [2.359, 10.478, 5.81], [3.961, 5.355, 7.644], [3.424, 9.337, 5.388], [2.252, 0.192, 7.442], [2.692, 1.472, 5.215], [4.458, 0.77, 8.65], [8.807, 7.499, 6.534], [10.143, 7.243, 7.398], [4.354, 6.725, 5.461], [10.293, 7.548, 10.058], [0.363, 0.863, 14.238], [7.606, 3.168, 10.194], [9.003, 0.622, 8.118], [7.481, 0.161, 7.688], [2.808, 9.345, 12.956], [4.032, 5.09, 25.377], [5.182, 3.338, 25.802], [9.889, 8.075, 21.817], [5.329, 4.406, 18.906], [9.461, 8.456, 18.768], [1.322, 1.618, 21.436], [10.432, 3.348, 25.806], [9.425, 6.261, 21.626], [4.458, 9.378, 21.201], [1.531, 3.469, 22.165], [2.74, 3.346, 25.752], [4.095, 4.455, 20.566], [5.503, 5.09, 23.988], [10.051, 6.406, 18.194], [0.539, 8.389, 20.194], [5.502, 8.591, 23.985], [10.429, 10.347, 25.8], [10.318, 6.709, 16.119], [7.987, 10.346, 25.751], [8.029, 8.595, 23.794], [5.503, 1.593, 23.983], [6.883, 3.318, 22.181], [2.737, 10.343, 25.748], [8.966, 3.614, 20.616], [3.403, 7.055, 20.599], [2.781, 1.598, 23.793], [5.664, 0.016, 16.136], [2.78, 8.597, 23.788], [6.58, 7.627, 12.15], [5.179, 10.342, 25.798], [5.177, 6.84, 25.8], [8.391, 8.567, 20.587], [2.847, 2.262, 18.576], [1.368, 10.348, 24.275], [5.21, 0.716, 20.454], [8.03, 5.094, 23.796], [10.428, 6.844, 25.802], [5.497, 7.978, 14.549], [7.986, 6.848, 25.751], [6.586, 0.287, 21.976], [6.621, 3.342, 24.276], [8.07, 1.714, 21.559], [1.371, 3.348, 24.277], [8.33, 6.358, 15.742], [6.333, 4.729, 17.019], [8.032, 1.597, 23.795], [1.498, 10.167, 22.156], [7.989, 3.346, 25.752], [2.554, 5.155, 21.534], [4.03, 8.591, 25.374], [9.28, 8.595, 25.379], [7.826, 5.045, 21.624], [6.617, 6.842, 24.276], [9.283, 5.094, 25.38], [2.736, 6.847, 25.744], [4.035, 1.592, 25.376], [10.391, 4.664, 16.097], [4.029, 10.055, 17.134], [6.618, 10.343, 24.276], [0.252, 8.597, 23.989], [3.246, 1.386, 20.549], [6.852, 5.364, 19.878], [1.464, 6.984, 22.236], [4.935, 2.348, 18.812], [9.284, 1.597, 25.38], [2.695, 8.626, 21.698], [0.253, 1.601, 23.989], [2.781, 5.092, 23.791], [1.366, 6.846, 24.272], [6.618, 6.742, 22.115], [5.386, 10.013, 18.843], [0.252, 5.096, 23.987], [6.108, 7.775, 20.252], [8.197, 4.036, 15.51], [10.142, 4.063, 18.782], [4.346, 5.74, 15.066], [8.079, 8.78, 13.977], [0.554, 0.292, 16.538], [9.348, 10.41, 18.335], [3.96, 8.082, 16.928], [9.326, 2.852, 13.896], [0.605, 7.611, 14.42], [3.295, 4.366, 17.917], [6.894, 2.128, 15.293], [6.205, 6.933, 16.584], [3.197, 1.437, 12.2], [4.943, 1.449, 14.362], [10.285, 7.732, 12.249], [7.385, 0.924, 17.56], [2.468, 0.325, 18.144], [8.572, 2.951, 17.486], [4.362, 3.588, 13.828], [1.944, 6.29, 16.287], [0.254, 8.562, 17.062], [7.465, 8.013, 18.177], [1.245, 2.566, 17.133], [1.115, 2.5, 19.642], [6.457, 5.215, 13.233], [4.942, 6.454, 18.564], [2.974, 7.865, 14.628], [8.84, 0.371, 15.889], [2.443, 3.969, 15.677], [1.44, 5.245, 19.866], [8.312, 0.602, 13.75], [2.59, 6.601, 18.464], [6.082, 10.159, 13.258], [8.778, 6.135, 12.495], [3.691, 2.027, 16.195]]}, "structure_after_r2SCAN": {"cell_angstrom": [10.5, 10.5, 31.0], "elements": "O O O O O Si Si Si Si O Si Si O O O O O O O O Si Si O O Si Si O O O O Si O O Si Si O O Si O O Si Si Si Si O Si O O O O O O Si Si O O O Si O O O O O Si O O O O O Si O O Hf O Hf Hf Hf Hf O O O O O O O O O O O Hf O O O O O O O O O O O O O O Hf Hf Hf O O O O O Hf Hf Hf O O O O O Hf Hf Hf Hf Hf Hf O Hf O Hf Hf O O O O O Hf Hf O O Hf O O O Th Th Th O O Th O O O O O O Th O Th Th Th O O O O O O O O O O Th O Th O Th Th O O O", "tags": "011010011110010011100101011000111100001111111011100001110000000000111001221111211121211221222121121212211212212121211212122122221122111121222112111111111111111111111111111111111111", "positions_angstrom": [[1.5, 6.109, 8.529], [1.432, 10.298, 10.836], [4.07, 6.005, 12.489], [9.453, 1.032, 5.202], [7.125, 5.593, 10.413], [4.208, 8.184, 6.208], [9.647, 2.476, 5.997], [4.877, 5.142, 13.6], [7.236, 6.128, 11.95], [2.706, 9.944, 15.498], [8.002, 4.592, 9.437], [3.072, 6.487, 8.396], [7.533, 4.379, 7.899], [1.48, 3.428, 13.688], [8.498, 3.562, 5.584], [2.8, 2.696, 7.522], [2.52, 1.916, 9.833], [0.156, 1.951, 11.734], [1.666, 6.53, 11.943], [9.347, 2.106, 7.56], [7.524, 4.675, 6.312], [0.334, 2.393, 13.326], [7.769, 8.031, 7.641], [6.436, 0.81, 10.357], [6.704, 9.218, 7.671], [10.453, 6.524, 8.83], [6.765, 2.186, 12.542], [3.265, 4.152, 5.437], [8.193, 6.123, 5.928], [9.105, 8.671, 5.401], [3.37, 2.695, 10.993], [4.962, 2.92, 10.732], [9.548, 0.638, 9.645], [6.557, 8.625, 13.288], [9.963, 10.041, 5.714], [0.976, 9.902, 5.194], [5.645, 8.907, 6.486], [2.952, 1.328, 8.386], [4.108, 9.917, 10.784], [2.734, 4.16, 11.172], [2.934, 5.787, 11.317], [2.845, 10.387, 11.664], [10.466, 0.52, 10.966], [6.488, 2.324, 10.964], [9.518, 5.201, 9.231], [2.338, 2.895, 5.965], [9.629, 10.042, 11.952], [3.537, 6.47, 9.966], [7.278, 1.487, 19.642], [3.351, 7.867, 7.561], [0.69, 3.065, 5.833], [9.98, 10.101, 7.336], [4.397, 5.188, 6.076], [5.244, 10.4, 9.756], [5.912, 9.11, 9.077], [10.056, 1.138, 21.232], [5.934, 4.643, 5.872], [2.359, 10.478, 5.81], [3.961, 5.355, 7.644], [3.424, 9.337, 5.388], [2.252, 0.192, 7.442], [2.692, 1.472, 5.215], [4.458, 0.77, 8.65], [8.807, 7.499, 6.534], [10.143, 7.243, 7.398], [4.354, 6.725, 5.461], [10.261, 7.57, 10.027], [0.443, 0.996, 14.167], [7.664, 3.152, 10.172], [9.003, 0.622, 8.118], [7.481, 0.161, 7.688], [2.766, 9.381, 12.89], [4.235, 5.198, 25.205], [5.385, 3.447, 25.63], [10.061, 8.181, 21.666], [5.483, 4.5, 18.73], [9.596, 8.521, 18.632], [1.47, 1.721, 21.283], [10.635, 3.456, 25.634], [9.613, 6.364, 21.53], [4.638, 9.474, 21.06], [1.695, 3.573, 22.002], [2.943, 3.454, 25.581], [4.221, 4.593, 20.373], [5.706, 5.198, 23.816], [10.026, 6.458, 18.08], [0.684, 8.473, 20.019], [5.705, 8.7, 23.814], [10.632, 10.455, 25.629], [10.358, 6.737, 16.036], [8.19, 10.454, 25.58], [8.232, 8.703, 23.622], [5.706, 1.701, 23.811], [7.054, 3.428, 22.017], [2.94, 10.451, 25.577], [9.125, 3.681, 20.47], [3.57, 7.176, 20.419], [2.984, 1.706, 23.622], [5.761, -0.042, 15.968], [2.983, 8.705, 23.617], [6.579, 7.622, 11.987], [5.382, 10.45, 25.627], [5.38, 6.948, 25.629], [8.537, 8.608, 20.441], [3.006, 2.337, 18.454], [1.571, 10.456, 24.104], [5.363, 0.82, 20.325], [8.234, 5.202, 23.624], [10.631, 6.952, 25.63], [5.521, 8.002, 14.374], [8.188, 6.956, 25.58], [6.759, 0.38, 21.838], [6.824, 3.45, 24.104], [8.235, 1.82, 21.386], [1.574, 3.456, 24.106], [8.378, 6.445, 15.582], [6.466, 4.834, 16.853], [8.235, 1.706, 23.623], [1.665, 10.264, 21.988], [8.192, 3.454, 25.581], [2.676, 5.257, 21.352], [4.233, 8.699, 25.202], [9.483, 8.703, 25.208], [8.009, 5.142, 21.453], [6.82, 6.95, 24.105], [9.486, 5.202, 25.208], [2.939, 6.955, 25.573], [4.238, 1.7, 25.205], [10.392, 4.698, 16.008], [4.106, 10.139, 16.998], [6.822, 10.451, 24.104], [0.455, 8.705, 23.818], [3.4, 1.486, 20.413], [7.009, 5.446, 19.716], [1.654, 7.096, 22.065], [5.099, 2.458, 18.707], [9.487, 1.705, 25.209], [2.867, 8.741, 21.537], [0.456, 1.709, 23.818], [2.984, 5.2, 23.62], [1.569, 6.954, 24.101], [6.79, 6.828, 21.954], [5.461, 10.136, 18.682], [0.454, 5.204, 23.816], [6.249, 7.873, 20.112], [8.215, 4.074, 15.388], [10.26, 4.09, 18.583], [4.402, 5.783, 15.023], [8.107, 8.769, 13.757], [0.672, 0.337, 16.443], [9.548, 10.485, 18.198], [4.001, 8.15, 16.789], [9.334, 2.902, 13.753], [0.63, 7.647, 14.338], [3.449, 4.412, 17.742], [6.982, 2.12, 15.213], [6.322, 7.084, 16.415], [3.226, 1.471, 12.166], [5.029, 1.453, 14.263], [10.245, 7.737, 12.217], [7.512, 0.877, 17.432], [2.556, 0.391, 18.046], [8.689, 2.917, 17.334], [4.385, 3.613, 13.782], [1.983, 6.286, 16.179], [0.405, 8.575, 16.956], [7.56, 8.244, 17.995], [1.351, 2.646, 17.009], [1.264, 2.592, 19.503], [6.458, 5.236, 13.169], [5.114, 6.567, 18.389], [2.974, 7.887, 14.532], [8.92, 0.263, 15.732], [2.506, 4.001, 15.581], [1.576, 5.342, 19.677], [8.39, 0.604, 13.64], [2.753, 6.695, 18.316], [6.122, 10.182, 13.086], [8.766, 6.101, 12.42], [3.8, 1.979, 16.143]]}, "run_times": ["melt and quench of 2 cells with the learned potential PET-MAD, 64 runs (180 atoms): 2,198 to 5,347 s each on 4 vCPUs (AMD EPYC, Intel Xeon).", "r²SCAN relaxation, 127 runs (180 atoms): 214 to 1,680 s each on 16 vCPUs (AMD EPYC, Intel Xeon).", "HSE06 single point, 4 runs (180 atoms): 546 to 1,137 s each on 16 vCPUs (AMD EPYC, Intel Xeon)."]}